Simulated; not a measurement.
{"subject": "Diffusion of Ni in place of Si, with one Si vacancy, along the (112)[1-10] symmetric tilt boundary of MoSi2 (C11b)", "series": ["Vacancies, alone or with a guest, diffusing along the (112)[1-10] symmetric tilt boundary of MoSi2 (C11b), in which the moving element changes", "Diffusion of Ni in place of Si, with one Si vacancy, along grain boundaries of MoSi2 (C11b), in which the boundary changes"], "method": "Plane-wave PAW r²SCAN, at a cutoff of 480 eV, with no spin–orbit coupling, zero-point energy, tunnelling or entropy. The periodic cell has 168 sites and one defect, 9.1 Å from its images. Its size is fixed, as are the atoms at its second boundary, 14.1 Å away. The perfect crystal's cell has 81 sites, and meshes that are about as dense. A learned potential proposed the defect's forms and the hops between them, some of several atoms at once, within about 4.5 Å of the boundary. An optimiser of ours then relaxed on r²SCAN's forces the forms that might be lowest, and the forms and saddles of the lowest routes, aiming at 0.03 eV/Å, on 5 k-points and with a Gaussian smearing of 0.25 eV. It passed by those of the host's hops that the potential, corrected by the case's DFT results, put about 0.3 eV or more under their route's top. For some lesser hop it found only a path that stays under the route's top, and no saddle. Hops in which atoms pass from site to site in a ring round the cell, or that take an antisite about half its width from the rest of the defect, were left out. Each relaxed hop was traced from end to end, in steps that move no atom by more than about 1 Å, so a short one may have no points but its ends and its top. No frequencies were calculated. Each energy is a single point on 24 k-points, with a search for lower electronic states, extrapolated from a smearing of 0.15 eV. There the program solves a few k-points and interpolates to the rest, and the search's trials take a coarser mesh. The other methods are such single points on r²SCAN's deciding structures, on 24 k-points, scaled to their own volume of MoSi2: PBEsol (360 eV, lengths × 0.9978) and RPBE (360 eV, lengths × 1.0101). Lengths, charges and moments are r²SCAN's. A route is a chain of hops that carries Ni on without end, at least partly along the named direction, and its migration barrier is its highest point over that defect's lowest form. A guest and its vacancy or extra atom travel together, within about half the cell's width, so routes on which they part are left out. Of the host's atoms only Si was sent from site to site, so forms and routes with antisites weren't sought, though any that turned up count. They could raise or lower the barrier. Each migration barrier counts from the lowest state in its own cell, so where the boundary binds the mover it can have a higher one than the crystal and still carry more.", "known_errors": "In random cases without a gap, a second search, twice as hard and on another potential, changed the easiest direction's value by 0.03 eV on average (2% of the mean value), and by over 0.1 eV in 4 of 32, and the other direction's by 0.02 eV on average (1% of the mean value), and by over 0.1 eV in 3 of 32. In tests, mostly of metals' grain boundaries, a new search in a cell of about twice the area changed the easiest direction's value by 0.15 eV on average (8% of the mean value), and by over 0.1 eV in 7 of 12, and the other direction's by 0.13 eV on average (6% of the mean value), and by over 0.1 eV in 3 of 11. One ordered boundary or interface at 0 K isn't a real one, which is more disordered and has many routes. In MoSi2 and WSi2 a defect's energy can converge slowly with the cell's size. So a weak binding's sign may differ at a lower coverage. For Si sites at this twin the two cells' errors mostly cancel, so the perfect crystal's usual cell is kept. ", "lab_check": "Too few measurements could be compared to pass or fail our migration barriers in conducting compounds. The mean error of r²SCAN was 1.56 eV for 3 loosely measured activation energies of guests in films of TiN (205% of their size, with all of ours too high). Such measurements disagree widely, and a film may have open gaps between its grains.", "clean_boundary": {"method": "r²SCAN", "crystal": "C11b", "disorientation_deg": 60.05, "energy_J_m2": 1.623, "excess_volume_A": 0.39, "work_of_separation_J_m2": 3.45, "roomiest_hole_radius_A": 2.3, "roomiest_hole_radius_in_the_bulk_A": 1.73, "repeat_in_coincidence_cells": 1, "found_by": "A search of 1,605 trials on interatomic potentials, ranked by the learned PET-MAD, varied the grains' slide, the boundary's number of atoms and its repeat, at the crystal's composition. r²SCAN relaxed the lowest candidates, and this is the lowest of those that ended soundly, or the simplest that ties with it."}, "in_the_perfect_crystal": [{"defect": "Ni in place of Si, with one Si vacancy", "searched": {"PET-MAD": {"starts": 42, "forms": 10, "paths": 9}, "r²SCAN": {"forms": 9, "paths": 2}}, "forms": [{"form": "A", "Ni": {"neighbours_A": {"Si": [2.44, 2.44, 2.59, 2.65, 3.04, 3.04], "Mo": [2.58, 2.61, 2.71, 2.71, 2.81]}, "next_atom_beyond_those_A": 3.28, "Voronoi_volume_A3": 14.7, "from_the_nearest_Si_site_A": 0.2, "Bader_charge_e": -0.15, "moment_muB": 0.67}, "emptiest_Si_site_before_it_was_emptied": {"neighbours_A": {"Si": [2.58, 2.63, 2.63, 2.63, 2.63, 3.2, 3.2, 3.2, 3.2], "Mo": [2.6, 2.6, 2.6, 2.6, 2.62]}, "next_atom_beyond_those_A": 4.11, "Voronoi_volume_A3": 13.4}, "nearest_atom_to_that_site_now_A": 2.43, "Ni_to_that_A": 2.43, "over_the_lowest_form_eV": {"r²SCAN": 0.0}}, {"form": "B", "Ni": {"neighbours_A": {"Si": [2.43, 2.43, 2.53, 2.58, 2.58], "Mo": [2.62, 2.62, 2.65, 2.75, 2.75]}, "next_atom_beyond_those_A": 3.18, "Voronoi_volume_A3": 13.2, "from_the_nearest_Si_site_A": 0.16, "Bader_charge_e": -0.25, "moment_muB": 0.68}, "emptiest_Si_site_before_it_was_emptied": {"neighbours_A": {"Si": [2.58, 2.63, 2.63, 2.63, 2.63, 3.2, 3.2, 3.2, 3.2], "Mo": [2.6, 2.6, 2.6, 2.6, 2.62]}, "next_atom_beyond_those_A": 4.11, "Voronoi_volume_A3": 13.4}, "nearest_atom_to_that_site_now_A": 2.47, "Ni_to_that_A": 3.05, "over_the_lowest_form_eV": {"r²SCAN": 0.25}}], "main_hops": [{"hop": 1, "between_forms": ["A", "A"], "atoms_that_move_A": [["Ni", 2.24]], "Ni_at_the_top": {"neighbours_A": {"Si": [2.44, 2.45, 2.71, 2.73, 2.96, 2.96], "Mo": [2.48, 2.48, 2.86, 2.88]}, "next_atom_beyond_those_A": 3.38, "Voronoi_volume_A3": 15.8, "Bader_charge_e": -0.08, "moment_muB": 0.61}, "top_over_its_two_ends_eV": {"r²SCAN": [0.15, 0.15]}, "top_over_the_lowest_form_eV": {"r²SCAN": 0.15}}, {"hop": 2, "between_forms": ["B", "A"], "atoms_that_move_A": [["Si", 2.53]], "Si_at_the_top": {"neighbours_A": {"Ni": [2.34], "Mo": [2.38, 2.4], "Si": [2.39]}, "next_atom_beyond_those_A": 2.8, "Voronoi_volume_A3": 16.3, "Bader_charge_e": 0.06, "moment_muB": 0.01}, "top_over_its_two_ends_eV": {"r²SCAN": [0.26, 0.51]}, "top_over_the_lowest_form_eV": {"r²SCAN": 0.51}}], "lowest_route_in_any_direction": {"hops_in_a_repeat": 10, "repeat_A": 4.53, "highest_hop": 2}}], "at_the_boundary": [{"defect": "Ni in place of Si, with one Si vacancy", "searched": {"PET-MAD": {"starts": 96, "forms": 125, "paths": 672}, "r²SCAN": {"forms": 21, "paths": 9, "further_tops_looked_at": 27}}, "forms": [{"form": "A", "Ni": {"height_A": 0.0, "neighbours_A": {"Si": [2.14, 2.24, 2.24]}, "next_atom_beyond_those_A": 2.53, "Voronoi_volume_A3": 13.5, "from_the_nearest_Si_site_A": 1.81, "Bader_charge_e": -0.76, "moment_muB": 0.0}, "emptiest_Si_site_before_it_was_emptied": {"height_A": 1.13, "neighbours_A": {"Si": [2.26, 2.43, 2.61, 2.61, 2.98, 2.98], "Mo": [2.44, 2.56, 2.73, 2.73]}, "next_atom_beyond_those_A": 3.59, "Voronoi_volume_A3": 13.9}, "nearest_atom_to_that_site_now_A": 1.75, "Ni_to_that_A": 5.22, "host_atoms_well_off_their_sites": 1, "over_the_lowest_form_eV": {"r²SCAN": 0.0}}, {"form": "B", "Ni": {"height_A": 0.01, "neighbours_A": {"Si": [2.18, 2.22, 2.23]}, "next_atom_beyond_those_A": 2.51, "Voronoi_volume_A3": 13.6, "from_the_nearest_Si_site_A": 1.81, "Bader_charge_e": -0.75, "moment_muB": -0.0}, "emptiest_Si_site_before_it_was_emptied": {"height_A": 1.13, "neighbours_A": {"Si": [2.26, 2.43, 2.61, 2.61, 2.98, 2.98], "Mo": [2.44, 2.56, 2.73, 2.73]}, "next_atom_beyond_those_A": 3.59, "Voronoi_volume_A3": 13.9}, "nearest_atom_to_that_site_now_A": 1.74, "Ni_to_that_A": 3.5, "host_atoms_well_off_their_sites": 1, "over_the_lowest_form_eV": {"r²SCAN": 0.04}}, {"form": "C", "Ni": {"height_A": 1.7, "neighbours_A": {"Si": [2.34, 2.5, 2.5, 2.62, 2.62], "Mo": [2.44, 2.48]}, "next_atom_beyond_those_A": 3.09, "Voronoi_volume_A3": 14.9, "from_the_nearest_Si_site_A": 0.57, "Bader_charge_e": -0.29, "moment_muB": 0.39}, "emptiest_Si_site_before_it_was_emptied": {"height_A": 3.56, "neighbours_A": {"Si": [2.43, 2.55, 2.56, 2.65, 2.65], "Mo": [2.53, 2.59, 2.59, 2.63, 2.64]}, "next_atom_beyond_those_A": 3.13, "Voronoi_volume_A3": 13.0}, "nearest_atom_to_that_site_now_A": 1.86, "Ni_to_that_A": 1.86, "over_the_lowest_form_eV": {"r²SCAN": 0.91}}, {"form": "D", "Ni": {"height_A": 1.38, "neighbours_A": {"Si": [2.23, 2.24, 2.25], "Mo": [2.43, 2.6, 2.68]}, "next_atom_beyond_those_A": 2.94, "Voronoi_volume_A3": 14.4, "from_the_nearest_Si_site_A": 0.52, "Bader_charge_e": -0.63, "moment_muB": -0.0}, "emptiest_Si_site_before_it_was_emptied": {"height_A": 2.75, "neighbours_A": {"Si": [2.59, 2.65, 2.65, 2.67, 2.73, 2.98, 2.98, 3.23, 3.23], "Mo": [2.59, 2.59, 2.63, 2.63, 2.75]}, "next_atom_beyond_those_A": 4.11, "Voronoi_volume_A3": 13.7}, "nearest_atom_to_that_site_now_A": 2.49, "Ni_to_that_A": 2.49, "over_the_lowest_form_eV": {"r²SCAN": 1.28}}, {"form": "E", "Ni": {"height_A": 0.01, "neighbours_A": {"Si": [2.17, 2.23, 2.25]}, "next_atom_beyond_those_A": 2.52, "Voronoi_volume_A3": 13.8, "from_the_nearest_Si_site_A": 1.82, "Bader_charge_e": -0.72, "moment_muB": -0.0}, "emptiest_Si_site_before_it_was_emptied": {"height_A": 2.75, "neighbours_A": {"Si": [2.59, 2.65, 2.65, 2.67, 2.73, 2.98, 2.98, 3.23, 3.23], "Mo": [2.59, 2.59, 2.63, 2.63, 2.75]}, "next_atom_beyond_those_A": 4.11, "Voronoi_volume_A3": 13.7}, "nearest_atom_to_that_site_now_A": 2.42, "Ni_to_that_A": 3.85, "host_atoms_well_off_their_sites": 1, "over_the_lowest_form_eV": {"r²SCAN": 1.29}}], "main_hops": [{"hop": 1, "between_forms": ["C", "D"], "atoms_that_move_A": [["Si", 2.66]], "Si_at_the_top": {"height_A": 3.12, "neighbours_A": {"Ni": [2.22], "Mo": [2.36, 2.46], "Si": [2.59, 2.66, 2.7]}, "next_atom_beyond_those_A": 3.01, "Voronoi_volume_A3": 16.1, "Bader_charge_e": 0.16, "moment_muB": 0.0}, "top_over_its_two_ends_eV": {"r²SCAN": [0.76, 0.39]}, "top_over_the_lowest_form_eV": {"r²SCAN": 1.67}}, {"hop": 2, "between_forms": ["one that isn't listed", "E"], "atoms_that_move_A": [["Si", 2.26]], "Si_at_the_top": {"height_A": 2.08, "neighbours_A": {"Mo": [2.4, 2.41, 2.47, 2.48], "Ni": [2.53]}, "next_atom_beyond_those_A": 3.11, "Voronoi_volume_A3": 16.6, "Bader_charge_e": -0.08, "moment_muB": 0.0}, "top_over_the_lowest_form_eV": {"r²SCAN": 2.01}}, {"hop": 3, "between_forms": ["D", "one that isn't listed"], "atoms_that_move_A": [["Si", 2.76]], "Si_at_the_top": {"height_A": 1.87, "neighbours_A": {"Si": [2.28, 2.54, 2.88], "Mo": [2.5, 2.66, 2.66, 2.7]}, "next_atom_beyond_those_A": 3.2, "Voronoi_volume_A3": 16.9, "Bader_charge_e": -0.28, "moment_muB": 0.02}, "top_over_the_lowest_form_eV": {"r²SCAN": 2.04}}, {"hop": 4, "between_forms": ["B", "E"], "atoms_that_move_A": [["Si", 2.78]], "Si_at_the_top": {"height_A": 1.88, "neighbours_A": {"Si": [2.19, 2.21, 2.8], "Mo": [2.43, 2.5, 2.71, 2.8]}, "next_atom_beyond_those_A": 3.21, "Voronoi_volume_A3": 15.4, "moment_muB": 0.0}, "top_over_its_two_ends_eV": {"r²SCAN": [2.02, 0.76]}, "top_over_the_lowest_form_eV": {"r²SCAN": 2.06}}], "lowest_route_along_[1-10]": {"hops_in_a_repeat": 6, "repeat_A": {"[1-10]": 4.53, "[11-1]": 0.0}, "highest_hop": 1, "migration_barrier_eV": {"r²SCAN": 1.67, "PBEsol": 1.82, "RPBE": 1.58}}, "lowest_route_along_[11-1]": {"hops_in_a_repeat": 10, "repeat_A": {"[1-10]": 0.0, "[11-1]": 4.52}, "highest_hop": 4, "migration_barrier_eV": {"r²SCAN": 2.06, "PBEsol": 2.19, "RPBE": 1.96}}}], "result": {"along [1-10]": {"migration_barrier_eV": {"r²SCAN": 1.67, "PBEsol": 1.82, "RPBE": 1.58}}, "along [11-1]": {"migration_barrier_eV": {"r²SCAN": 2.06, "PBEsol": 2.19, "RPBE": 1.96}}, "segregation_energy_eV_negative_if_bound": {"r²SCAN": -2.58, "PBEsol": -2.7, "RPBE": -2.37}, "easiest_top_over_the_lowest_state_in_the_perfect_crystal_eV": {"r²SCAN": -0.9, "PBEsol": -0.89, "RPBE": -0.79}, "easiest_direction_less_the_perfect_crystal_eV": {"r²SCAN": 1.16, "PBEsol": 1.38, "RPBE": 1.17}, "with_the_segregation_energy_counted": {"about": "That difference plus the segregation energy is the change in the activation energy of the flux that this defect carries, while it's dilute and in equilibrium with the perfect crystal. A strongly bound one soon fills its sites, and then gains less. Another defect may carry more.", "easiest_direction_less_the_perfect_crystal_eV": {"r²SCAN": -1.42, "PBEsol": -1.33, "RPBE": -1.2}, "agreement": "The methods agree on the sign. In r²SCAN, PBEsol and RPBE that flux has a lower activation energy along the boundary. They span 0.22 eV, or 15% of the largest."}, "log10_rates": {"about": "The common logarithm of (kT/h) exp(−E/kT), per second, with that migration barrier as E. The prefactor is assumed, and entropies and correlation are left out, so it may be off by a few powers of ten. It's for a defect that is already there.", "at_100_C": {"easiest direction": {"r²SCAN": -9.7, "PBEsol": -11.7, "RPBE": -8.4, "spread": 3.3}}, "at_400_C": {"easiest direction": {"r²SCAN": 0.6, "PBEsol": -0.5, "RPBE": 1.3, "spread": 1.8}}}}, "structures": {"of": "Ni in place of Si, with one Si vacancy, at the boundary, relaxed in r²SCAN", "cell_A": [[9.056, 0.0, 0.0], [4.528, 9.0347, 0.0], [0.0, 0.0, 28.2001]], "boundary_at_z_A": 14.1, "symbols": "Mo Mo Mo Mo Si Si Si Si Si Si Si Si Si Si Si Si Si Si Si Si Mo Mo Mo Mo Mo Mo Mo Mo Mo Mo Mo Mo Mo Mo Mo Mo Mo Mo Mo Mo Mo Mo Mo Mo Mo Mo Mo Mo Mo Mo Mo Mo Mo Mo Mo Mo Mo Mo Mo Mo Mo Mo Mo Mo Mo Mo Mo Mo Mo Mo Mo Mo Si Si Si Si Si Si Si Si Si Si Si Si Si Si Si Si Si Si Si Si Si Si Si Si Si Si Si Si Si Si Si Si Si Si Si Si Si Si Si Si Si Si Si Si Si Si Si Si Si Si Si Si Si Si Si Si Si Si Si Si Si Si Si Si Si Si Si Si Si Si Si Si Si Si Si Si Si Si Si Si Si Si Si Si Si Si Si Si Si Si Si Si Si Si Ni", "lowest_form_A": [[1.13, 0.52, 0.0], [5.66, 0.52, 0.0], [5.66, 5.03, 0.0], [10.19, 5.03, 0.0], [3.4, 4.01, 1.13], [1.13, 2.73, 1.34], [1.13, 2.73, 26.86], [3.4, 4.01, 27.07], [7.92, 4.01, 1.13], [5.66, 2.73, 1.34], [5.66, 2.73, 26.86], [7.92, 4.01, 27.07], [7.92, 8.53, 1.13], [5.66, 7.25, 1.34], [5.66, 7.25, 26.86], [7.92, 8.53, 27.07], [12.45, 8.53, 1.13], [10.19, 7.25, 1.34], [10.19, 7.25, 26.86], [12.45, 8.53, 27.07], [3.4, 1.69, 2.21], [1.13, 2.82, 4.11], [3.4, 3.95, 6.11], [1.13, 0.55, 8.06], [3.4, 1.68, 10.03], [1.14, 2.85, 11.88], [3.32, 3.99, 14.08], [1.13, 2.85, 16.32], [3.38, 1.68, 18.17], [1.13, 0.56, 20.14], [3.39, 3.95, 22.09], [1.13, 2.82, 24.09], [3.39, 1.69, 25.99], [7.92, 1.69, 2.21], [5.66, 2.82, 4.11], [7.93, 3.95, 6.11], [5.66, 0.56, 8.04], [7.93, 1.68, 10.04], [5.67, 2.8, 11.96], [8.09, 3.91, 14.07], [5.67, 2.77, 16.29], [7.93, 1.68, 18.16], [5.65, 0.56, 20.16], [7.92, 3.95, 22.09], [5.66, 2.82, 24.09], [7.92, 1.69, 25.99], [7.92, 6.21, 2.21], [5.66, 7.34, 4.11], [7.92, 8.46, 6.11], [5.66, 5.07, 8.06], [7.92, 6.2, 10.03], [5.66, 7.28, 12.01], [7.98, 8.44, 14.1], [5.64, 7.33, 16.18], [7.92, 6.21, 18.17], [5.66, 5.08, 20.13], [7.92, 8.47, 22.09], [5.66, 7.34, 24.09], [7.92, 6.21, 25.99], [12.45, 6.21, 2.21], [10.19, 7.34, 4.11], [12.46, 8.46, 6.11], [10.19, 5.07, 8.02], [12.46, 6.2, 10.03], [10.18, 7.3, 11.9], [12.24, 8.38, 14.1], [10.17, 7.31, 16.3], [12.44, 6.21, 18.17], [10.19, 5.08, 20.17], [12.45, 8.47, 22.09], [10.19, 7.34, 24.1], [12.45, 6.21, 25.99], [1.13, 0.56, 2.77], [3.4, 3.95, 3.57], [3.4, 1.7, 4.77], [1.13, 0.55, 5.45], [1.13, 2.82, 6.73], [3.4, 1.67, 7.43], [3.41, 3.96, 8.74], [1.13, 2.79, 9.36], [1.13, 0.53, 10.73], [3.43, 1.72, 12.65], [1.0, -0.22, 14.08], [3.43, 1.75, 15.55], [3.44, 3.97, 16.77], [1.12, 0.53, 17.48], [1.13, 2.8, 18.84], [3.4, 3.96, 19.46], [3.39, 1.68, 20.78], [1.13, 2.83, 21.46], [1.13, 0.55, 22.75], [3.39, 1.7, 23.43], [3.4, 3.96, 24.63], [1.13, 0.56, 25.43], [5.66, 0.56, 2.76], [7.92, 3.95, 3.57], [7.92, 1.7, 4.77], [5.66, 0.55, 5.44], [5.66, 2.83, 6.74], [7.93, 1.68, 7.44], [7.92, 3.96, 8.74], [5.67, 2.83, 9.43], [5.67, 0.54, 10.58], [7.93, 3.93, 11.4], [8.04, 1.68, 12.8], [5.63, 0.46, 12.97], [5.63, 0.48, 15.24], [7.99, 1.7, 15.43], [7.89, 3.95, 16.76], [5.66, 0.57, 17.62], [5.66, 2.83, 18.79], [7.91, 3.97, 19.45], [7.92, 1.68, 20.77], [5.66, 2.83, 21.46], [5.66, 0.55, 22.76], [7.92, 1.7, 23.43], [7.92, 3.96, 24.63], [5.66, 0.56, 25.44], [5.66, 5.08, 2.77], [7.92, 8.47, 3.57], [7.92, 6.21, 4.77], [5.66, 5.07, 5.46], [5.66, 7.34, 6.75], [7.92, 6.2, 7.44], [7.92, 8.47, 8.74], [5.66, 7.32, 9.43], [5.67, 5.09, 10.77], [7.9, 8.44, 11.42], [7.9, 6.22, 12.8], [3.41, 3.96, 11.39], [5.69, 4.9, 13.48], [7.95, 6.23, 15.43], [7.89, 8.46, 16.78], [5.66, 5.11, 17.41], [5.65, 7.32, 18.76], [7.91, 8.47, 19.45], [7.92, 6.2, 20.76], [5.66, 7.35, 21.45], [5.66, 5.07, 22.74], [7.92, 6.22, 23.43], [7.92, 8.47, 24.63], [5.66, 5.08, 25.43], [10.19, 5.08, 2.76], [12.45, 8.47, 3.57], [12.45, 6.21, 4.77], [10.19, 5.07, 5.44], [10.19, 7.34, 6.73], [12.46, 6.2, 7.44], [12.46, 8.47, 8.75], [10.19, 7.32, 9.38], [10.19, 5.05, 10.56], [12.46, 8.44, 11.43], [12.46, 6.21, 12.78], [10.2, 5.0, 12.96], [10.18, 5.01, 15.24], [12.4, 6.22, 15.44], [12.45, 8.45, 16.78], [10.18, 5.04, 17.64], [10.18, 7.33, 18.82], [12.46, 8.47, 19.45], [12.45, 6.2, 20.76], [10.18, 7.35, 21.47], [10.18, 5.07, 22.76], [12.45, 6.22, 23.43], [12.45, 8.47, 24.63], [10.19, 5.08, 25.44], [1.72, 1.79, 14.1]], "top_of_the_easiest_route_A": [[1.13, 0.52, 0.0], [5.66, 0.52, 0.0], [5.66, 5.03, 0.0], [10.19, 5.03, 0.0], [3.4, 4.01, 1.13], [1.13, 2.73, 1.34], [1.13, 2.73, 26.86], [3.4, 4.01, 27.07], [7.92, 4.01, 1.13], [5.66, 2.73, 1.34], [5.66, 2.73, 26.86], [7.92, 4.01, 27.07], [7.92, 8.53, 1.13], [5.66, 7.25, 1.34], [5.66, 7.25, 26.86], [7.92, 8.53, 27.07], [12.45, 8.53, 1.13], [10.19, 7.25, 1.34], [10.19, 7.25, 26.86], [12.45, 8.53, 27.07], [3.41, 1.69, 2.2], [1.15, 2.82, 4.09], [3.42, 3.96, 6.08], [1.17, 0.55, 8.02], [3.49, 1.76, 9.93], [1.19, 2.85, 11.91], [3.36, 3.95, 14.11], [1.08, 2.79, 16.25], [3.34, 1.67, 18.18], [1.09, 0.55, 20.16], [3.37, 3.94, 22.1], [1.11, 2.81, 24.1], [3.38, 1.69, 25.99], [7.94, 1.69, 2.2], [5.68, 2.82, 4.09], [7.95, 3.95, 6.1], [5.7, 0.56, 8.02], [7.94, 1.68, 10.04], [5.66, 2.77, 11.91], [7.87, 3.97, 14.13], [5.61, 2.79, 16.31], [7.88, 1.67, 18.19], [5.62, 0.55, 20.18], [7.9, 3.94, 22.1], [5.64, 2.82, 24.1], [7.91, 1.69, 25.99], [7.94, 6.21, 2.2], [5.68, 7.34, 4.1], [7.96, 8.47, 6.1], [5.69, 5.08, 8.02], [7.95, 6.14, 9.99], [5.62, 7.17, 11.96], [7.92, 8.49, 14.17], [5.61, 7.32, 16.25], [7.88, 6.19, 18.19], [5.62, 5.07, 20.18], [7.89, 8.46, 22.1], [5.64, 7.33, 24.1], [7.91, 6.21, 25.99], [12.46, 6.21, 2.2], [10.2, 7.34, 4.09], [12.48, 8.47, 6.1], [10.22, 5.07, 8.01], [12.48, 6.2, 10.01], [10.23, 7.26, 11.92], [12.26, 8.45, 14.19], [10.13, 7.29, 16.32], [12.41, 6.19, 18.19], [10.15, 5.07, 20.18], [12.42, 8.46, 22.1], [10.17, 7.33, 24.1], [12.44, 6.21, 25.99], [1.14, 0.56, 2.76], [3.41, 3.96, 3.56], [3.42, 1.7, 4.75], [1.16, 0.56, 5.46], [1.16, 2.82, 6.74], [3.43, 1.68, 7.39], [3.42, 3.96, 8.69], [1.16, 2.73, 9.41], [3.41, 3.94, 11.35], [3.38, 1.74, 12.75], [1.03, 0.42, 14.75], [3.29, 1.72, 15.41], [3.35, 3.92, 16.81], [1.08, 0.54, 17.5], [1.09, 2.78, 18.8], [3.35, 3.94, 19.48], [3.36, 1.67, 20.78], [1.1, 2.82, 21.47], [1.11, 0.54, 22.76], [3.37, 1.69, 23.44], [3.38, 3.95, 24.64], [1.12, 0.56, 25.44], [5.67, 0.56, 2.76], [7.94, 3.96, 3.56], [7.95, 1.7, 4.76], [5.69, 0.55, 5.43], [5.69, 2.83, 6.72], [7.97, 1.68, 7.44], [7.97, 3.94, 8.72], [5.74, 2.81, 9.37], [5.64, 0.52, 10.56], [7.95, 3.93, 11.4], [7.82, 1.79, 12.87], [5.52, 0.42, 12.94], [5.59, 0.46, 15.22], [7.89, 1.72, 15.44], [7.87, 3.93, 16.82], [5.6, 0.54, 17.64], [5.62, 2.8, 18.83], [7.89, 3.94, 19.49], [7.89, 1.67, 20.78], [5.63, 2.82, 21.48], [5.63, 0.54, 22.78], [7.9, 1.69, 23.44], [7.91, 3.95, 24.64], [5.65, 0.56, 25.45], [5.67, 5.08, 2.76], [7.94, 8.47, 3.57], [7.94, 6.22, 4.76], [5.68, 5.07, 5.43], [5.69, 7.34, 6.73], [7.95, 6.2, 7.41], [7.96, 8.49, 8.77], [5.7, 7.34, 9.41], [5.68, 5.05, 10.57], [6.65, 9.18, 10.98], [7.91, 6.35, 12.71], [5.66, 4.94, 12.97], [5.6, 4.98, 15.22], [7.88, 6.27, 15.41], [7.86, 8.46, 16.79], [5.61, 5.07, 17.63], [5.62, 7.33, 18.8], [7.88, 8.47, 19.48], [7.89, 6.19, 20.78], [5.63, 7.34, 21.47], [5.63, 5.06, 22.77], [7.9, 6.21, 23.44], [7.9, 8.47, 24.64], [5.65, 5.07, 25.44], [10.2, 5.08, 2.76], [12.47, 8.48, 3.57], [12.47, 6.22, 4.76], [10.21, 5.07, 5.42], [10.22, 7.34, 6.73], [12.48, 6.21, 7.42], [12.53, 8.49, 8.76], [10.17, 7.32, 9.39], [10.21, 5.03, 10.56], [12.42, 8.4, 11.36], [12.42, 6.26, 12.79], [10.16, 4.99, 12.96], [10.13, 4.99, 15.22], [12.39, 6.26, 15.44], [12.4, 8.46, 16.81], [10.14, 5.04, 17.63], [10.14, 7.31, 18.84], [12.42, 8.47, 19.48], [12.42, 6.19, 20.78], [10.16, 7.34, 21.48], [10.16, 5.06, 22.77], [12.43, 6.21, 23.44], [12.44, 8.47, 24.64], [10.18, 5.07, 25.44], [0.47, 0.48, 12.43]]}, "run_times": ["search for forms and paths on the learned potential PET-MAD (167 atoms): 9,390 s on 16 vCPUs (AMD EPYC).", "r²SCAN relaxations of forms, paths and saddles in the DFT code, 16 runs (167 atoms): 32 to 280 s each on one H100.", "force constants on the learned potential PET-MAD, from which DFT's optimiser starts, 13 runs (167 atoms): 54 to 439 s each on 8 vCPUs (AMD EPYC, Intel Xeon).", "search for forms and paths on the learned potential PET-MAD, 13 runs (80 to 167 atoms): 2 to 1,756 s each on 8 vCPUs (AMD EPYC, Intel Xeon).", "r²SCAN single point, with a search for lower electronic states, in the DFT code, 15 runs (80 to 168 atoms): 20 to 86 s each on one H100.", "PBEsol stresses of the perfect crystal, for its lattice, in the DFT code (3 atoms): 20 s on 16 vCPUs (AMD EPYC).", "PBEsol single point, with a search for lower electronic states, in the DFT code, 7 runs (167 to 168 atoms): 22 to 29 s each on one H100.", "RPBE stresses of the perfect crystal, for its lattice, in the DFT code (3 atoms): 19 s on 16 vCPUs (AMD EPYC).", "RPBE single point, with a search for lower electronic states, in the DFT code, 7 runs (167 to 168 atoms): 23 to 28 s each on one H100.", "r²SCAN relaxations of forms, paths and saddles in the DFT code, 10 runs (80 atoms): 356 to 1,901 s each on 8 vCPUs (AMD EPYC 9755).", "PBEsol single point, with a search for lower electronic states, in the DFT code, 3 runs (80 to 81 atoms): 154 to 170 s each on 8 vCPUs (AMD EPYC, AMD EPYC 9755).", "RPBE single point, with a search for lower electronic states, in the DFT code, 3 runs (80 to 81 atoms): 97 to 285 s each on 8 vCPUs (AMD EPYC, AMD EPYC 9755).", "r²SCAN single point, with a search for lower electronic states, in the DFT code (81 atoms): 251 s on 8 vCPUs (AMD EPYC)."]}